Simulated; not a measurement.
{"formula": "Pb2PoI2", "space_group": "R-3m", "property": "effective masses", "method": {"name": "r²SCAN+rVV10 without spin–orbit coupling or phonons, as the bare bands' conductivity masses, averaged over each edge's carriers at 300 K", "program": "The DFT code and BoltzTraP2 26.3.1", "known_error": "In our tests on two lead chalcogenides, of whose gaps spin–orbit coupling takes much, masses without it were about four times the measured ones or more."}, "notes": ["A carrier's mass is the harmonic mean over directions.", "The distance to the next band is the least at one k-point, among the states within 0.1 eV of the edge.", "The remaining notes are on the crystal's structure and ground state.", "Nearly all the compounds of Po from which the hull is built are copies of like elements' compounds, so a missing competing phase is likelier than usual.", "The ground state's two gaps alone don't show whether spin–orbit coupling has inverted the bands.", "Without spin–orbit coupling, the gap in r²SCAN+rVV10 of a compound of Pb, Bi or Po can be far wider than the real one, as it is in PbTe and Bi₂Te₃.", "With spin–orbit coupling a gap in r²SCAN+rVV10 is usually too narrow, unless the bands are inverted, so it needn't be nearer the real one than the gap without."], "caution": "Some of these results are doubtful; see the notes after them.", "structure": {"cell": {"a": 4.622, "c": 32.485}, "sites": [["Pb", "6c", 0, 0, 0.3934], ["Po", "3a", 0, 0, 0], ["I", "6c", 0, 0, 0.2164]], "relaxed_in": "r²SCAN+rVV10", "starting_structure": "a guess, made by putting other elements into another crystal's structure, with its cell estimated from like compounds, by learned potentials and a fit to DFT's volumes"}, "values": {"electron_mass_mₑ": 0.26, "electron_masses_by_direction_mₑ": {"in the ab plane": 0.18, "along c": 1.6}, "electron_density_of_states_mass_mₑ": 0.33, "effective_density_of_conduction_states_at_300_K_per_cm3": 4.8e+18, "conduction_bottom_at": "Γ", "distance_to_the_next_conduction_band_eV": 0.77, "hole_mass_mₑ": 0.67, "hole_masses_by_direction_mₑ": {"in the ab plane": 0.53, "along c": 1.5}, "hole_density_of_states_mass_mₑ": 0.65, "effective_density_of_valence_states_at_300_K_per_cm3": 1.3e+19, "valence_top_at": "Γ", "distance_to_the_next_valence_band_eV": 0.4}, "ground_state": {"method": "r²SCAN+rVV10", "program": "dft", "energy_above_hull_meV_per_atom": 17, "magnetic_order": "none"}, "notes_on_the_results": {"notes": ["Spin–orbit coupling, which is left out, takes much of HSE06's gap, so the real masses may be far from these, and even several times lighter.", "Spin–orbit coupling may invert these bands, which would make these masses false."]}, "run_times": {"this_property": ["r²SCAN+rVV10 single point with band energies, 2 runs (5 atoms, 50 k-points): 18 s (bands at 42 k-points) and 28 s (bands at 95 k-points) on 4 vCPUs (Intel Xeon).", "r²SCAN+rVV10 single point with band energies, 4 runs (5 atoms, 50 k-points): from 5 s (bands at 158 k-points) to 20 s (bands at 320 k-points) on 16 vCPUs, summing to 53 s.", "BoltzTraP2, band interpolation and Boltzmann transport (5 atoms, 4 bands, 473 irreducible k-points): 27 s on 4 vCPUs (AMD EPYC).", "Together these used 19 vCPU-minutes."]}}